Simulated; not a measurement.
{"formula": "NaUNpS4", "space_group": "Imma", "property": "electric field gradients and quadrupole couplings", "method": {"name": "r²SCAN+rVV10", "program": "dft", "known_error": "In our tests on 74 crystals, none a known magnet or with a U, 83 quadrupole couplings lay typically 10% from the measured ones, but small ones can be far off, and in four salts with nearly degenerate d orbitals Fe's Mössbauer splittings were mostly 1.6 to 3 times too large."}, "notes": ["The gradients are for atoms at rest. Vzz is the tensor's principal value of largest size. A coupling is the size of eQVzz/h, for the isotope's tabulated quadrupole moment Q (Stone, IAEA, INDC(NDS)-0833, 2021). A site's number counts its element's sites in the structure's order.", "Spin–orbit coupling is left out, which can move the gradients at and beside U and Np. In our tests it moved some heavy elements' by next to nothing, and Bi's in Bi₂Se₃ by over half.", "The remaining notes are on the crystal's structure and ground state.", "A partly filled 5f shell has several states in r²SCAN, and a calculation can end in one that is up to 0.1 eV per atom above the lowest, with another gap and another ranking of the magnetic orders.", "The ground state's moments on uranium and neptunium are the spins alone, without the orbital moments that spin–orbit coupling brings. The real moments on uranium and neptunium, and their order, may be quite different, or they may vanish.", "r²SCAN puts the filled 5f levels of uranium and neptunium too high and the empty ones too low, so the real gap may be much wider than r²SCAN's.", "The ground state's two gaps alone don't show whether spin–orbit coupling has inverted the bands.", "r²SCAN+rVV10 can choose the wrong magnetic order, or give one to a crystal that really has none."], "caution": "The crystal's structure or ground state is in some doubt; see the notes after the results.", "values": {"sites": {"Na": {"Vzz_1e21_V_per_m2": -0.061, "asymmetry": 0.3, "Vzz_axis": "at 36° to its shortest bond (to S)", "isotope": "23Na", "quadrupole_coupling_size_MHz": 0.153, "highest_NQR_line_MHz": 0.078}, "U": {"Vzz_1e21_V_per_m2": null}, "Np": {"Vzz_1e21_V_per_m2": null}, "S1": {"Vzz_1e21_V_per_m2": 0.59, "asymmetry": 0.52, "isotope": "33S", "quadrupole_coupling_size_MHz": 0.994, "highest_NQR_line_MHz": 0.519}, "S2": {"Vzz_1e21_V_per_m2": -0.5, "asymmetry": 0.33, "isotope": "33S", "quadrupole_coupling_size_MHz": 0.838, "highest_NQR_line_MHz": 0.427}}}, "structure": {"cell": {"a": 8.217, "b": 8.221, "c": 11.545}, "sites": [["Na", "4e", 0, 0.25, 0.6224], ["U", "4c", 0.25, 0.25, 0.25], ["Np", "4a", 0, 0, 0], ["S", "8h", 0, 0.0293, 0.2415], ["S", "8i", 0.2288, 0.25, 0.0164]], "relaxed_in": "r²SCAN+rVV10", "starting_structure": "a calculated one from the Alexandria database"}, "ground_state": {"method": "r²SCAN+rVV10", "program": "dft", "energy_above_hull_meV_per_atom": 93, "magnetic_order": "antiferromagnetic"}, "notes_on_the_results": {"notes": ["In 10²¹ V/m², Vzz comes out as −13.5 (asymmetry 0.05) at U and −20.9 (asymmetry 0.34) at Np. That isn't given as a value, since the f shell may be partly filled, and this calculation can't be relied on for which of its orbitals are filled.", "The gradients are those of the magnetic state, whose order, uneven filling of the orbitals or slight distortion can give a site a gradient or an asymmetry that the structure's symmetry forbids. Where it makes a site's atoms differ, the largest is given. Vzz runs from −0.061 to −0.053 at Na, from +0.52 to +0.59 at S1 and from −0.50 to −0.46 at S2. An NQR line leaves out the hyperfine field of that order, which would split it.", "The remaining notes are on the crystal's structure and ground state.", "In its magnetic order, a distortion strains the crystal by up to 0.2%, which is averaged out in the structure that is given."]}, "run_times": {"this_property": ["r²SCAN+rVV10 single point with electric field gradients (28 atoms, 72 k-points, spin-polarised): 27 min on 16 vCPUs (Intel Xeon)."]}}